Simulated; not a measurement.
{"formula": "CsK4Hg3F12", "space_group": "Im-3", "property": "magnetocrystalline anisotropy and orbital moments", "method": {"name": "r²SCAN with spin–orbit coupling, by second variation with a local stand-in for r²SCAN's exchange–correlation kernel in the spins' response", "program": "dft", "known_error": "On 20 ferromagnetic metals in our tests, given their measured structures and orders, it had the measured easy direction for 15 and the anisotropy constant within a factor of two for 10, but another order can reverse its sign."}, "notes": ["These values belong to the calculated collinear order, which may well not be the real one, and another order would have others.", "The finest k-mesh has 125 points, with 214 empty bands and a smearing of 0.1 eV.", "By its cubic symmetry the crystal has no anisotropy of second order.", "The remaining notes are on the crystal's structure and ground state.", "Without a U, r²SCAN can turn an insulating oxide or halide with moments into a metal.", "r²SCAN can give a metal moments that are too large, or that the real one lacks, and can choose the wrong order."], "caution": "The crystal's structure or ground state is in some doubt; see the notes after the results.", "structure": {"cell": {"a": 9.258}, "sites": [["Cs", "2a", 0, 0, 0], ["K", "8c", 0.25, 0.25, 0.25], ["Hg", "6b", 0, 0.5, 0.5], ["F", "24g", 0, 0.1571, 0.3302]], "relaxed_in": "r²SCAN", "starting_structure": "a calculated one from the Alexandria database"}, "values": {"anisotropy_constant_MJ_per_m3": null}, "ground_state": {"method": "r²SCAN", "program": "dft", "energy_above_hull_meV_per_atom": 75, "magnetic_order": "ferromagnetic", "kind_of_order_is_decided_in_this_method": false}, "notes_on_the_results": {"notes": ["None of the figures below is given as a value, since it is an oxide or a halide that comes out as a metal, which is often false and then spoils the anisotropy.", "Spin–orbit coupling is added to the collinear state by second variation. In r²SCAN the spin moments within atomic spheres are Hg 0.11, F 0.06 μB.", "Orbital moments within atomic spheres, in second variation, with the spins along a, and positive where parallel to the atom's spin: Hg 0.046; F −0.004 μB.", "The remaining notes are on the crystal's structure and ground state.", "The magnetic order is undecided, since a rougher run with opposed spins, which are slight within the atomic spheres, ended near or below parallel spins and wasn't followed up.", "The ground state's Fermi level lies less than 0.1 eV below a gap of about 2.8 eV, with 1 hole between them for every 20 atoms. A functional without exact exchange, or a high symmetry, can spread out a carrier that the real crystal traps."]}, "run_times": {"this_property": ["r²SCAN single point with force-theorem magnetic anisotropy (20 atoms, 5×5×5 k-mesh, spin-polarised): 66 s on 16 vCPUs (Intel Xeon)."]}}